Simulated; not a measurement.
{"formula": "Pd3Au", "space_group": "Imm2", "property": "plasma frequency and Fermi velocity", "method": {"name": "r²SCAN", "program": "The DFT code and BoltzTraP2 26.3.1", "known_error": "In our tests on 28 metals, its plasma frequencies missed the measured ones by 13% in the median and were mostly too high, most of all in the magnets Fe and FeSn, at 1.7 and 2.6 times the measured."}, "notes": ["BoltzTraP2 interpolated the bands from 4063 irreducible k-points. The sums over the Fermi surface are at 300 K, without spin–orbit coupling. The plasma frequency is Drude's, unscreened. All electrons are taken to have one mean free path λ, which isn't calculated. Correlations that make electrons heavier are left out.", "These are the figures of the magnetic order that is given, and can change much with that order."], "caution": "The crystal's structure or ground state is in some doubt; see the notes after the results.", "values": {"plasma_frequency_eV": 5.18, "rms_fermi_velocity_1e5_m_per_s": 4.02, "resistivity_times_mean_free_path_1e-16_ohm_m2": 9.01, "lowest_plasma_frequency_eV": 4.69, "highest_plasma_frequency_eV": 5.69, "resistivity_times_mean_free_path_along_best_axis_1e-16_ohm_m2": 7.4, "resistivity_times_mean_free_path_along_worst_axis_1e-16_ohm_m2": 11.0, "spin_polarisation_of_current_percent": 11}, "structure": {"cell": {"a": 2.788, "b": 9.291, "c": 4.831}, "sites": [["Pd", "2a", 0, 0, 0], ["Pd", "4d", 0, 0.2515, 0.3297], ["Au", "2b", 0, 0.5, 0.9988]], "relaxed_in": "r²SCAN", "starting_structure": "a calculated one from the Alexandria database"}, "ground_state": {"method": "r²SCAN", "program": "dft", "energy_above_hull_meV_per_atom": 42, "magnetic_order": "ferromagnetic"}, "notes_on_the_results": {"notes": ["The plasma frequency is 5.69 eV along a, 5.13 along c and 4.69 along b, with a root mean square of 5.18.", "The resistivity times λ is 7.40 × 10⁻¹⁶ Ω m² along a, 9.38 along c and 11.0 along b, with a harmonic mean of 9.01.", "The mean plasma frequency is 3.87 eV for the majority spin and 3.45 eV for the minority spin, which add in squares. In these sums the two spins have 0.16 and 0.84 states per eV and atom, with root-mean-square velocities of 7.58 and 2.92 × 10⁵ m/s. With one relaxation time, the current's spin polarisation is 11%, in favour of the majority spin.", "The remaining notes are on the crystal's structure and ground state.", "Another structure of this formula, one built by analogy with a form of Pd₃Cu, in space group I4/mmm, lies 42 meV per atom below the crystal.", "DFT often gives a metal weak moments that the real one lacks, so this one's may not be real."]}, "run_times": {"this_property": ["r²SCAN single point with band energies, 12 runs (4 atoms, 3,456 k-points, spin-polarised): from 16 s (bands at 813 k-points) to 58 s (bands at 812 k-points) on 16 vCPUs, summing to 6.7 min.", "BoltzTraP2, band interpolation and Boltzmann transport, 3 runs (4 atoms, 16 bands): from 32 s (210 irreducible k-points) to 38 s (1,483 irreducible k-points) on 4 vCPUs (Intel Xeon), summing to 1.8 min.", "BoltzTraP2, band interpolation and Boltzmann transport (4 atoms, 16 bands, 4,063 irreducible k-points): 77 s on 32 vCPUs (Intel Xeon).", "Together these used 2.6 vCPU-hours."]}}